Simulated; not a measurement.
{"formula": "BaSrMg2F8", "space_group": "I-4", "property": "band gap", "method": {"name": "HSE06, without phonons or spin–orbit coupling, but for the values that name the coupling", "program": "dft"}, "notes": ["HSE06's band edges were sought on its k-mesh, at points where the ground state's bands lie at or near their edges, and where its own levels pointed to a narrower gap. So a place that symmetry doesn't fix is usually taken from those bands, and is only rough.", "Coordinates of k are in the reciprocal axes of the conventional cell."], "structure": {"cell": {"a": 5.538, "c": 11.938}, "sites": [["Ba", "2a", 0, 0, 0], ["Sr", "2c", 0, 0.5, 0.25], ["Mg", "2b", 0, 0, 0.5], ["Mg", "2d", 0, 0.5, 0.75], ["F", "8g", 0.1442, 0.2478, 0.4137], ["F", "8g", 0.1668, 0.744, 0.8289]], "relaxed_in": "r²SCAN", "starting_structure": "a calculated one from the Alexandria database"}, "values": {"band_gap_eV": 8.9, "gap_type": "indirect, but nearly direct", "valence_top_at": "near k = (0.12, 0.37, 1)", "conduction_bottom_at": "Γ", "least_direct_gap_eV": 8.91, "least_direct_gap_at": "Γ", "band_gap_with_spin_orbit_eV": 8.86}, "ground_state": {"method": "r²SCAN", "program": "dft", "energy_above_hull_meV_per_atom": 88, "band_gap_eV": 7.54, "magnetic_order": "none"}, "notes_on_the_results": {"notes": ["The gap with spin–orbit coupling is HSE06's, less the 0.04 eV that the coupling takes from the gap in r²SCAN on this structure."], "on_the_method": {"known_error": "In our tests on 19 halides to which it gave over 6 eV, HSE06 was 2 eV narrower than the measured gap on average."}}, "run_times": {"this_property": ["HSE06 single point with band energies (12 atoms, 32 k-points, bands at 3 k-points): 20 s on 16 vCPUs (AMD EPYC).", "r²SCAN+SOC single point with band energies (12 atoms, 4×4×4 k-mesh, with a search for the band edges over many further k-points): 23 s on 16 vCPUs (AMD EPYC).", "Together these used 11 vCPU-minutes.", "Of these, the runs added for a study of the band edges with spin–orbit coupling (methods run: r²SCAN+SOC) used 6.1 vCPU-minutes.", "A calculation may also rest on runs that weren't added for it."]}}